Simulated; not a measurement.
{"formula": "AgZnF3", "space_group": "Pm-3m", "property": "phonon spectrum", "method": {"name": "harmonic phonons by finite displacements in r²SCAN", "program": "Our DFT code for the forces and phonopy 4.13 for the interpolation, with our own scripts for the force constants and sums", "known_error": "In our tests of r²SCAN, 11 of 136 crystals with a measured structure had an imaginary mode, and in 7 crystals whose lowest mode was at 20i to 73i cm⁻¹, VASP's lay within 9 cm⁻¹ of it."}, "notes": ["The force constants are from frozen waves at 6 distinct wavevectors, on a superlattice that is at least 13 Å across.", "The LO–TO splitting is from Born charges and ε∞ found by perturbation theory in our DFT code with r²SCAN.", "The optical frequencies at Γ are without the shift of the longitudinal modes.", "The zone's boundary is listed only where a wave doubles the cell.", "The dispersion's lines are in the reciprocal axes of the conventional cell, and run from Γ up to the wave that doubles the primitive cell. A point with * is interpolated, which is least sure for the lowest branches, and can make a real mode imaginary. At ζ = 0 the longitudinal modes have their shift for that direction.", "A negative frequency is an imaginary one.", "The remaining notes are on the crystal's structure and ground state.", "A real form can lie above another if it is made at high pressure or temperature. DFT can also misrank two forms, as r²SCAN puts rutile above anatase, and hcp Co above bcc.", "r²SCAN puts Cu's and Ag's filled d levels too high, so such a compound's gap is typically 1 to 2 eV too narrow, and can close."], "caution": "Some of these results are doubtful; see the notes after them.", "structure": {"cell": {"a": 3.984}, "sites": [["Ag", "1a", 0, 0, 0], ["Zn", "1b", 0.5, 0.5, 0.5], ["F", "3c", 0, 0.5, 0.5]], "relaxed_in": "r²SCAN", "starting_structure": "a calculated one from the Materials Project"}, "values": {"has_imaginary_modes": true, "most_imaginary_frequency_cm-1": -135, "most_imaginary_at": "R", "highest_frequency_cm-1": 571, "optical_frequencies_at_gamma_cm-1": [36, 36, 36, 81, 81, 81, 158, 158, 158, 480, 480, 480], "highest_longitudinal_frequency_at_gamma_cm-1": 528, "frequencies_at_zone_boundary_cm-1": {"R": [-135, -135, -135, 40, 40, 40, 221, 221, 221, 246, 246, 246, 347, 347, 571], "M": [-133, 32, 32, 35, 108, 108, 114, 142, 142, 245, 256, 256, 347, 474, 534], "X": [31, 31, 40, 40, 80, 88, 121, 121, 135, 135, 193, 296, 477, 477, 482]}, "dispersion_cm-1": {"(ζ, 0, 0)": {"ζ = 0": [0, 0, 0, 36, 36, 81, 81, 81, 87, 158, 158, 262, 480, 480, 528], "ζ = 1/8*": [18, 18, 38, 38, 45, 82, 84, 84, 106, 157, 157, 264, 479, 479, 523], "ζ = 1/4*": [27, 27, 41, 41, 66, 85, 94, 94, 150, 152, 152, 272, 478, 478, 508], "ζ = 3/8*": [30, 30, 41, 41, 76, 87, 110, 110, 143, 143, 183, 286, 477, 477, 490], "ζ = 1/2": [31, 31, 40, 40, 80, 88, 121, 121, 135, 135, 193, 296, 477, 477, 482]}, "(ζ, ζ, 0)": {"ζ = 0": [0, 0, 0, 36, 36, 81, 81, 81, 87, 158, 158, 262, 480, 480, 528], "ζ = 1/8*": [25, 26, 42, 47, 52, 74, 85, 95, 110, 155, 169, 263, 466, 479, 529], "ζ = 1/4": [-63, 30, 31, 54, 66, 95, 101, 118, 145, 171, 201, 265, 426, 477, 531], "ζ = 3/8*": [-115, 32, 33, 41, 90, 104, 129, 129, 136, 221, 238, 263, 375, 475, 533], "ζ = 1/2": [-133, 32, 32, 35, 108, 108, 114, 142, 142, 245, 256, 256, 347, 474, 534]}, "(ζ, ζ, ζ)": {"ζ = 0": [0, 0, 0, 36, 36, 81, 81, 81, 87, 158, 158, 262, 480, 480, 528], "ζ = 1/8*": [27, 27, 44, 44, 55, 58, 104, 104, 112, 168, 168, 262, 465, 465, 535], "ζ = 1/4*": [-75, -58, -58, 34, 34, 51, 159, 159, 175, 199, 199, 255, 425, 425, 552], "ζ = 3/8*": [-121, -114, -114, 39, 39, 41, 205, 205, 214, 230, 230, 245, 374, 374, 566], "ζ = 1/2": [-135, -135, -135, 40, 40, 40, 221, 221, 221, 246, 246, 246, 347, 347, 571]}}, "density_of_states": {"bin_width_cm-1": 40, "percent_of_modes": [15, 13, 7, 10, 10, 8, 7, 1, 1, 3, 3, 6, 1, 5, 1], "percent_imaginary": 10.3}, "mean_frequency_cm-1": null, "zero_point_energy_meV_per_atom": null, "vibrational_entropy_J_per_K_mol_atoms": null, "isochoric_heat_capacity_J_per_K_mol_atoms": null}, "ground_state": {"method": "r²SCAN", "program": "our DFT code", "energy_above_hull_meV_per_atom": 33, "magnetic_order": "none"}, "notes_on_the_results": {"notes": ["There are imaginary modes at 4 of the 6 wavevectors that were calculated. The lowest calculated mode is 135i cm⁻¹ at R. It has 100% of its kinetic energy on F. F moves furthest. So the crystal would distort at 0 K, unless zero-point motion prevents it. Heat can make such a structure stable, which harmonic phonons can't show.", "The sums over the modes don't count as values, since they need every mode to be real. With every imaginary mode, which is 10.3% of all, taken as a real one of the same size, the sums over the zone give a mean frequency of 189 cm⁻¹, a zero-point energy of 35.2 meV per atom, and at 298 K an entropy of 38.3 and a heat capacity of 22.5 J/(K·mol of atoms). The lowest gap in the spectrum runs from 296 to 347 cm⁻¹.", "The remaining notes are on the crystal's structure and ground state.", "The crystal lies 33 meV per atom above another structure of this formula, one built by analogy in space group R-3c."]}, "run_times": {"this_property": ["Our DFT code, r²SCAN single point, 5 runs (5 atoms, 8×8×8 k-mesh): 8 to 19 s each on 4 vCPUs (AMD EPYC), summing to 80 s.", "Our DFT code, r²SCAN single point, 11 runs: from 10 s to 20 s (both of those: 20 atoms, 128 k-points) on 16 vCPUs (AMD EPYC), summing to 2.5 min.", "Our DFT code, r²SCAN DFPT permittivity and Born charges with their ground state (5 atoms, 256 k-points, further k-points of its own for the field's response): 11 s on 4 vCPUs (AMD EPYC).", "phonopy, phonon spectrum and thermal properties from given force constants (5 atoms): 2 s on 4 vCPUs (AMD EPYC).", "phonopy, phonon density of states from given force constants (5 atoms): 2 s on 4 vCPUs (AMD EPYC).", "phonopy, phonon dispersion from given force constants (5 atoms): 2 s on 4 vCPUs (AMD EPYC).", "Together these used 47 vCPU-minutes."]}}